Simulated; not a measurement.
{"title": "A matched pair for the selective deposition of Mo: MoCl₅, with SiMe₂(nOct)(NMe₂) as the inhibitor, on W(110) and on Si₃N₄", "precursor": "MoCl₅ [molybdenum pentachloride]", "inhibitor": "SiMe₂(nOct)(NMe₂) [(dimethylamino)dimethyl(octyl)silane]", "co-reactant": "H₂ [hydrogen]", "series": ["Selective deposition: each precursor, after SiMe₂(nOct)(NMe₂) [(dimethylamino)dimethyl(octyl)silane], on two surfaces. The first is bare W(110), and the second is amorphous Si₃N₄ with 4.3 NH₂ and 4.3 NH per nm²", "Selective deposition: MoCl₅ [molybdenum pentachloride], after each inhibitor, on two surfaces. The first is bare W(110), and the second is amorphous Si₃N₄ with 4.3 NH₂ and 4.3 NH per nm²"], "method": "Plane-wave PAW DFT, on periodic slabs. Learned potentials quenched any glass and proposed the poses and paths, and r²SCAN+rVV10 refined the lowest, so it gives the structures, bond lengths and charges. The other functionals' energies are single points on those structures, with hybrids only where the slab has a gap. A lower pose or path may exist, and only a few sorts of first reaction were searched. On a layer those were up to three sorts at what is left of the surface, and one attack on the inhibitor.", "known_errors": "Such calculations failed our test of whether they predict a measured selectivity. A kinetic rule, which we fixed beforehand, turned their energies into a call of growth on one surface, on the other, or with no selectivity. It was right for 22 of 50 published cases (44%), where always saying “no selectivity” is right for 25. Of the 25 selective cases it got 6 and had 3 backwards, and it called 9 of the other 25 selective. Where all the functionals agreed it was right for 19 of 38. On 24 further cases it got 11, as does that same guess. This tests the slabs, the energies and that rule together, and says nothing of any one energy's accuracy. The simpler comparisons of rates that are given here weren't tested themselves, and neither they nor the methods' agreement should be read as a forecast of whether or where a film grows. Each surface is one small, ideal patch, which is taken to stay as it is. A rate is that of the most reactive site that was found, however scarce, so a face with few such sites can seem as reactive as one with many. Steps, grain boundaries, dirt, later reactions, the precursor's decomposition in the gas and the growth of nuclei are left out, so a ratio of first steps' rates isn't a film's selectivity. This method's transition states missed our check against measurements: r²SCAN+rVV10 put 18 of 19, mostly of small molecules on silicon and metals, lower against the gas than experiments do, and was off by 0.38 eV on average (76% of their mean size, or 3.7 decades in a rate at 250 °C), and rev-vdW-DF2 by 0.30 eV (59%). A second check judged r²SCAN+rVV10's mean errors by pass marks that we fixed beforehand. Its measurements are mostly of small molecules, and its desorptions mostly of weakly bound ones, near 200 K. The 55 free-energy barriers to desorption from metals were 22% off, mostly too high, which passes, but is no better than guessing one value for all (rev-vdW-DF2 was 30% off, mostly too low, and misses). Without Au and Ag r²SCAN+rVV10's error is 32%, which would miss. The 31 on bare oxides and graphite were 18% off, which passes (rev-vdW-DF2 was 29% off, and misses). The 20 prefactors of desorption were 1.5 decades off, mostly too high, which only just passes, but is no better than guessing one value for all. The 16 free-energy barriers to a first reaction on metals were 26% off, mostly too low, which misses (rev-vdW-DF2 was 26% off, mostly too low, and misses). The 14 free-energy barriers to a layer's decomposition on metals were 51% off, mostly too high, which misses, and is no better than guessing one value for all (rev-vdW-DF2 was 50% off, and misses). The worst was four times too high, in a perfect layer that left its fragments no free site, and 3 more layers gave no value. The 10 chances that a precursor reacts at a collision were 4.2 decades off, too high in 8, which misses, and is no better than guessing one value for all (rev-vdW-DF2 was 4.0 decades off, too high in 8, and misses). About half of those references are our estimates from the dose that saturates a face, whereas the calculation is for its best site. The 12 chances that H₂ or CH₄ reacts at a collision with a metal were 1.6 decades off, too high in 12, which passes (rev-vdW-DF2 was 1.0 decades off, too high in 10, and passes). The 43 full layers' densities were 27% off, which misses. On metals the outcome was right for 42 of 43 molecules that react on heating, and 18 of 27 that leave whole, which misses. Another 5 of its slowest cases hadn't ended. No rate was checked for a precursor of Mo, Ru or Hf, on a native oxide, or for any precursor on a layer. The Si₃N₄ slab isn't in its lowest form. The values here count from the slab as it was prepared, unless they say otherwise.", "definitions": "Energies are electronic ones, in eV, with no zero-point term. A binding energy, a top and a reaction energy count from the surface and the molecule apart, and are negative where they lie lower. A reaction's top is its highest saddle, or what stands in for one, and its products may lie higher still. Its barrier is that top above the whole molecule's bound state, as it's given. No barrier was searched between that state and the gas or a path's start, so the desorption barrier is taken as the binding's size. A reaction's values are those of the site where its path was followed, and its product may lie lower at another. A table of the fastest reaction's rates takes each method's own fastest at each temperature. But on a layer each reaction's way in from the gas was followed too, and gives the top where it's the harder step. A layer's loss counts from the intact layer, with any co-reactant apart. It's that of one of the better-held molecules, so a weaker one may go sooner, and the last ones later. A method that has no value for it is given r²SCAN+rVV10's in the fates. Those and the uptakes are a freshly dosed layer's, before any co-reactant. A star marks what is bound to the surface, and ·H a molecule or ligand that has taken up a hydrogen.", "rates": {"about": "Rates are by transition-state theory, from each named method's energies on r²SCAN+rVV10's structures, with a value for each temperature. The spread is the range of the methods' logarithms. rev-vdW-DF2 and optB88-vdW are close kin, so their agreement shows little. Gases are ideal, with their translation, rigid rotation, symmetry number and spin. Calculated vibrations are r²SCAN+rVV10's harmonic ones, of the whole molecule and of the surface's light atoms that it engages. A small imaginary one counts as real, and any under 50 cm⁻¹ is raised to that. Vibrations from the clean face are r²SCAN+rVV10's harmonic ones for the same sort of state without the inhibitor, so they leave out any entropy that crowding takes. Estimated vibrations come from a rule of ours, which turns a gas's rigid motions into soft vibrations and is fitted to calculated ones, so their prefactors are only typical ones. On 919 calculated states, most of them outside that fit, it misses the free energy's thermal part by 12% on average (about 13-fold in a rate at 280 °C), and by far more with bulky ligands, so it's shifted to match a like calculated state where there is one. Every site is taken to cover 0.2 nm², to match the calculated one, to ignore its neighbours and to trap each molecule that strikes it while it's empty. Desorption follows from that by detailed balance. “At once” marks a constant over kT/h, about 10¹³ s⁻¹, where this theory fails and no spread is given. A reaction's rate is how fast an unreacted site is converted for good, if that were its only reaction. A product can fall back until its by-product leaves, or until a further step uses it up, which is assumed to take a second. Only the time that a site spends unreacted is counted, so a rate can exceed that step's. A layer's group that leaves as a molecule counts as lost only once it's in the gas. An H atom that splits off an arriving molecule on a metal is assumed not to return. The rate includes the wait for a molecule, so it can't exceed the collisions, and methods that all reach that limit may still differ on the barrier. Tunnelling, other conformers and a weakly bound molecule's free gliding are left out, so the spread isn't the whole error. These are single steps on an ideal face, and not rates of growth.", "celsius": [250, 400, 550], "pressures_Pa": {"inhibitor": 100, "co-reactant": 100}}, "surfaces": {"W(110)": {"is": "bare W(110)", "work_function_eV": {"r²SCAN+rVV10": 4.99}}, "Si₃N₄": {"is": "amorphous Si₃N₄ with 4.3 NH₂ and 4.3 NH per nm²", "note": "This is one patch of 1.2 nm² of one glass, whose sites differ from each other and from other patches'. Its top has tetrahedra that share an edge, which may be unusually reactive.", "slab's_band_edges_from_the_vacuum_eV": {"r²SCAN+rVV10": {"highest_filled": -4.53, "lowest_empty": -0.76}, "HSE06-D3(BJ)": {"highest_filled": -5.15, "lowest_empty": -0.75}}}}, "precursor_on_the_clean_surfaces": {"W(110)": {"cell": "1.13 nm², 64 atoms before the gas, 3×3 k-points and 510 eV", "doubts": ["Some of these results are doubtful; see the notes after them."], "whole_molecule": {"held_by": "4 bonds between its Mo and the face's W and 6 bonds between its Cl and the face's W", "shortest_distances_Å": {"its Mo to the face's W": 2.74, "its Cl to the face's W": 2.42}, "its_most_stretched_bond": "Mo–Cl, by 18%", "bader_charge_of_the_bound_molecule_e": -1.73, "binding_energy_eV": {"r²SCAN+rVV10": -6.79, "rev-vdW-DF2": -6.19, "optB88-vdW": -6.05, "spread": "0.74 eV (11%)"}, "vibrations": "calculated", "desorption": {"log10_prefactor_per_second_at_400_C": 18.0, "log10_rate_constant_per_second": {"r²SCAN+rVV10": [-46.1, -31.8, -22.7], "rev-vdW-DF2": [-40.3, -27.3, -19.1], "optB88-vdW": [-39.0, -26.3, -18.2], "spread": [7.1, 5.5, 4.5]}}}, "fastest_reaction_by_r²SCAN+rVV10_at_400_C": {"equation": "MoCl₅ → MoCl₄* + Cl*", "doubts": ["Some of these results are doubtful; see the notes after them."], "sort": "scission of its Mo–Cl bond", "lengths_at_its_top_Å": {"Mo–Cl, parting": 2.69}, "bader_charge_of_the_gas's_atoms_at_its_end_e": -1.92, "vibrations": "calculated", "log10_prefactor_per_second_at_400_C": 12.5, "notes_on_the_results": {"doubts": ["By r²SCAN+rVV10 at 400 °C its product mostly falls back, so its rate rests on the assumed further step, and would be higher if that is quicker, as when its parts move apart on the metal or one of them desorbs."]}}, "notes_on_the_results": {"doubts": ["The search for poses also met a reacted state (MoCl₅ → MoCl₃* + Cl* + Cl*) at about -7.4 eV in r²SCAN+rVV10, below the bound molecule and every product on the surface that is given. No path to it is given, so the molecule may be held more firmly than these values and rates suggest."]}}, "Si₃N₄": {"cell": "1.16 nm², 105 atoms before the gas, 1×1 k-points and 510 eV", "doubts": ["Some of these results are doubtful; see the notes after them."], "whole_molecule": {"held_by": "1 bond between its Mo and the face's N and 2 hydrogen bonds between its Cl and the face's H", "shortest_distances_Å": {"its Mo to the face's N": 1.88, "its Cl to the face's H": 2.08}, "its_most_stretched_bond": "Mo–Cl, by 10%", "bader_charge_of_the_bound_molecule_e": -0.68, "binding_energy_eV": {"r²SCAN+rVV10": -2.49, "rev-vdW-DF2": -2.27, "optB88-vdW": -2.47, "HSE06-D3(BJ)": -2.83, "spread": "0.56 eV (22%)"}, "vibrations": "calculated", "desorption": {"log10_prefactor_per_second_at_400_C": 18.3, "log10_rate_constant_per_second": {"r²SCAN+rVV10": [-4.3, 0.8, 3.9], "rev-vdW-DF2": [-2.2, 2.4, 5.2], "optB88-vdW": [-4.1, 0.9, 4.1], "HSE06-D3(BJ)": [-7.5, -1.8]}}}, "fastest_reaction_by_r²SCAN+rVV10_at_400_C": {"equation": "N–H* + MoCl₅ → N–MoCl₄* + HCl", "sort": "exchange of its Cl with the face's N–H", "lengths_at_its_top_Å": {"N–H, parting": 3.25, "Mo–Cl, parting": 3.53, "Mo–N, forming": 1.92}, "vibrations": "calculated", "log10_prefactor_per_second_at_400_C": 12.4, "notes_on_the_results": {"doubts": ["At its path's end the HCl has given its proton to another atom, so its desorption energy includes its forming again."]}}, "other_reactions": [{"equation": "MoCl₅ → MoCl₅*, with new covalent bonds", "notes_on_the_results": {"doubts": ["At 400 °C its product mostly falls back."]}}], "notes_on_the_results": {"doubts": ["One of the face's protons moved to, or well towards, another atom under the bound molecule. The binding includes that, and no barrier to it was searched for."]}}}, "inhibitor_on_the_clean_surfaces": {"W(110)": {"cell": "1.48 nm², 84 atoms before the gas, 3×3 k-points and 510 eV", "doubts": ["Some of these results are doubtful; see the notes after them."], "whole_molecule": {"held_by": "1 bond between its N and the face's W", "shortest_distances_Å": {"its N to the face's W": 2.42}, "its_most_stretched_bond": "Si–N, by 6%", "bader_charge_of_the_bound_molecule_e": -0.2, "binding_energy_eV": {"r²SCAN+rVV10": -2.25, "optB88-vdW": -2.06}, "vibrations": "calculated", "desorption": {"log10_prefactor_per_second_at_400_C": 21.2, "log10_rate_constant_per_second": {"r²SCAN+rVV10": [-0.5, 4.3, 7.4], "rev-vdW-DF2": [2.8, 7.0, 9.5], "optB88-vdW": [5.8, 8.6]}}}, "fastest_reaction_by_r²SCAN+rVV10_at_400_C": {"equation": "SiMe₂(nOct)(NMe₂) → C₁₂H₂₈NSi* + H*, by C–H scission", "doubts": ["Some of these results are doubtful; see the notes after them."], "sort": "scission of one of its C–H bonds", "bader_charge_of_the_gas's_atoms_at_its_end_e": -1.14, "barrier_eV": {"r²SCAN+rVV10": 0.31, "rev-vdW-DF2": 0.32}, "top_eV": {"r²SCAN+rVV10": -1.95, "rev-vdW-DF2": -1.58, "optB88-vdW": -1.64, "spread": "0.37 eV (19%)"}, "reaction_energy_eV": {"r²SCAN+rVV10": -3.09, "rev-vdW-DF2": -2.63, "optB88-vdW": -2.69, "spread": "0.46 eV (15%)"}, "vibrations": "calculated", "log10_prefactor_per_second_at_400_C": 12.3, "notes_on_the_results": {"doubts": ["On its path the molecule comes near its periodic image, so the values include that contact.", "Its reaction energy is that of a lower form of the product, to which no way was calculated."]}}, "log10_rate_of_the_fastest_reaction_per_site_per_second": {"r²SCAN+rVV10": [5.2, 5.1, 5.1], "rev-vdW-DF2": [5.2, 5.1, 5.1], "optB88-vdW": [5.2, 5.1, 5.1], "spread": [0.0, 0.0, 0.0]}, "other_reactions": [{"equation": "SiMe₂(nOct)(NMe₂) → SiC₁₁H₂₆N* + CH₃*", "doubts": ["Some of these results are doubtful; see the notes after them."], "r²SCAN+rVV10": {"top_eV": -1.66, "reaction_energy_eV": -3.45}, "notes_on_the_results": {"doubts": ["On its path the molecule comes near its periodic image, so the values include that contact.", "Its reaction energy is that of a lower form of the product, to which no way was calculated."]}}, {"equation": "SiMe₂(nOct)(NMe₂) → SiMe₂(nOct)* + NMe₂*", "doubts": ["Some of these results are doubtful; see the notes after them."], "r²SCAN+rVV10": {"top_eV": -1.57, "reaction_energy_eV": -3.42}, "notes_on_the_results": {"doubts": ["Another proposed path, which might be lower, came to nothing in DFT.", "On its path the molecule comes near its periodic image, so the values include that contact.", "Its reaction energy is that of a lower form of the product, to which no way was calculated."]}}], "notes_on_the_results": {"doubts": ["The bound molecule comes within 2.9 Å of its periodic image, so its energy includes that contact."]}}, "Si₃N₄": {"cell": "2.33 nm², 210 atoms before the gas, 1×1 k-points and 510 eV", "whole_molecule": {"held_by": "1 hydrogen bond between its N and the face's H", "shortest_distances_Å": {"its N to the face's H": 2.21}, "bader_charge_of_the_bound_molecule_e": -0.02, "binding_energy_eV": {"r²SCAN+rVV10": -1.1, "rev-vdW-DF2": -0.96, "optB88-vdW": -1.34, "HSE06-D3(BJ)": -1.24, "ωB97M-V": -1.22, "spread": "0.38 eV (35%)"}, "vibrations": "calculated", "desorption": {"log10_prefactor_per_second_at_400_C": 19.9, "log10_rate_constant_per_second": {"r²SCAN+rVV10": [10.6, 12.7, "at once"], "rev-vdW-DF2": [12.0, "at once", "at once"], "optB88-vdW": [8.3, 10.9, 12.5], "HSE06-D3(BJ)": [9.2, 11.6, 13.1], "ωB97M-V": [9.4, 11.8, "at once"], "spread": [3.7, null, null]}}}, "fastest_reaction_by_r²SCAN+rVV10_at_400_C": {"equation": "N–H* + SiMe₂(nOct)(NMe₂) → N–SiMe₂(nOct)* + HNMe₂", "sort": "exchange of its NMe₂ with the face's N–H", "lengths_at_its_top_Å": {"N–H, parting": 1.67, "H–N, forming": 1.08, "Si–N, forming": 2.41}, "barrier_eV": {"r²SCAN+rVV10": 1.52, "rev-vdW-DF2": 1.43, "optB88-vdW": 1.45, "HSE06-D3(BJ)": 1.55, "ωB97M-V": 1.56, "spread": "0.13 eV (9%)"}, "top_eV": {"rev-vdW-DF2": 0.47, "optB88-vdW": 0.11, "HSE06-D3(BJ)": 0.32, "ωB97M-V": 0.34}, "reaction_energy_with_the_by_product_in_the_gas_eV": {"r²SCAN+rVV10": -0.83, "rev-vdW-DF2": -0.75, "optB88-vdW": -1.03, "HSE06-D3(BJ)": -1.03, "ωB97M-V": -0.95, "spread": "0.28 eV (34%)"}, "desorption_barrier_of_the_by_product_eV": {"r²SCAN+rVV10": 0.55, "rev-vdW-DF2": 0.48, "optB88-vdW": 0.62, "HSE06-D3(BJ)": 0.57, "ωB97M-V": 0.62, "spread": "0.14 eV (25%)"}, "vibrations": "calculated", "log10_prefactor_per_second_at_400_C": 11.2}, "log10_rate_of_the_fastest_reaction_per_site_per_second": {"r²SCAN+rVV10": [-8.8, -7.7, -7.0], "rev-vdW-DF2": [-9.2, -8.1, -7.3], "optB88-vdW": [-5.8, -5.4, -5.1], "HSE06-D3(BJ)": [-7.8, -6.9, -6.3], "ωB97M-V": [-8.0, -7.1, -6.5], "spread": [3.4, 2.7, 2.2]}}}, "inhibitor_layers": {"W(110)": {"form": "a layer of SiC₁₁H₂₆N and CH₃ from SiMe₂(nOct)(NMe₂), held by Si–W and N–W bonds (SiMe₂(nOct)(NMe₂) → SiC₁₁H₂₆N* + CH₃*)", "molecules_in_the_cell": 2, "height_Å": 7.8, "bonds_to_the_face_of_its_largest_fragment": {"Si–W": {"for_each_molecule": 2.5, "mean_Å": 2.74}, "N–W": {"for_each_molecule": 1.0, "mean_Å": 2.27}}, "share_of_the_face_hidden_from_above": 0.95, "widest_opening_from_above_Å": 1.2, "widest_opening_with_one_missing_Å": 4.1, "energy_of_adding_the_first_eV": {"r²SCAN+rVV10": -3.66, "rev-vdW-DF2": -3.14, "optB88-vdW": -3.07, "spread": "0.59 eV (16%)"}, "loss_by_heat": {"equation": "C₁₁H₂₆NSi* → C₈H₁₇* + C₃H₉NSi*", "doubts": ["Only the scission of one of each molecule's Si–C bonds was searched. Its other bonds may part far sooner.", "Some of these results are doubtful; see the notes after them."], "top_eV": {"r²SCAN+rVV10": 0.61, "rev-vdW-DF2": 0.59, "optB88-vdW": 0.63, "spread": "0.04 eV (7%)"}, "reaction_energy_eV": {"r²SCAN+rVV10": -0.14, "rev-vdW-DF2": -0.09, "optB88-vdW": 0.03, "spread": "0.17 eV (121%)"}, "vibrations": "estimated", "log10_rate_of_crossing_its_top_per_molecule_per_second": {"r²SCAN+rVV10": [7.1, 8.5, 9.5], "rev-vdW-DF2": [7.4, 8.7, 9.6], "optB88-vdW": [6.9, 8.4, 9.4], "spread": [0.5, 0.3, 0.2]}, "notes_on_the_results": {"doubts": ["By r²SCAN+rVV10 at 400 °C its product mostly falls back, so its rate of crossing is an upper limit on its decomposing by this path.", "Its top has no imaginary vibration among the atoms that were moved, so it's very flat, or needs more of the face to move.", "Its saddle is very loose, or another motion's.", "In C₁₁H₂₆NSi* → C₈H₁₇* + C₃H₉NSi* nothing was followed to the gas. Its products lie where the path ended, which may be far above their lowest places. So the molecule may decompose nearly as fast as it crosses that top."]}}}, "Si₃N₄": {"no_layer": "No layer was built, since by r²SCAN+rVV10 the whole molecule leaves within a second even at 100 °C, and no reaction that was found would leave a lasting product within an hour at 1 kPa and up to 400 °C."}}, "precursor_on_a_full_layer": {"W(110)": {"note": "These take the layer as given, though r²SCAN+rVV10 doesn't show it to stay at 250 or 400 or 550 °C.", "cell": "1.48 nm², with 170 atoms in the slab and its layer, 2×2 k-points and a cutoff of 510 eV", "doubts": ["Some of these results are doubtful; see the notes after them."], "whole_molecule": {"held_by": "bonding of its Mo to the face's W and bonding of its Cl to the face's W", "shortest_distances_Å": {"its Cl to the face's W": 2.51, "its Mo to the face's W": 2.52}, "height_of_its_Mo_above_the_undisturbed_layer's_highest_heavy_atom_Å": -5.1, "bader_charge_of_the_bound_molecule_e": -1.98, "binding_energy_eV": {"r²SCAN+rVV10": -5.96, "rev-vdW-DF2": -5.38, "optB88-vdW": -5.34, "spread": "0.62 eV (10%)"}, "vibrations": "estimated", "desorption": {"log10_prefactor_per_second_at_400_C": 18.7, "log10_rate_constant_per_second": {"r²SCAN+rVV10": [-38.0, -25.4, -17.4], "rev-vdW-DF2": [-32.4, -21.0, -13.8], "optB88-vdW": [-32.0, -20.7, -13.6], "spread": [6.0, 4.7, 3.8]}}}, "reactions": "No further reaction was searched, since in the learned potential the precursor reacts freely with the face itself. The products of scission of its Mo–Cl bond didn't keep their bonds as DFT relaxed them.", "notes_on_the_results": {"doubts": ["The search moved inhibitors by up to 2.4 Å across the face, and the energies include that. No barrier to those moves was calculated, so the layer may block more than this shows."]}}}, "precursor_on_a_layer_with_one_molecule_missing": {"W(110)": {"note": "These take the layer as given, though r²SCAN+rVV10 doesn't show it to stay at 250 or 400 or 550 °C.", "cell": "1.48 nm², with 127 atoms in the slab and its layer, 2×2 k-points and a cutoff of 510 eV", "doubts": ["Some of these results are doubtful; see the notes after them."], "not_searched": ["No further reaction was searched, since in the learned potential the precursor reacts freely with the face itself."], "whole_molecule": {"held_by": "bonding of its Mo to the face's W and bonding of its Cl to the face's W", "shortest_distances_Å": {"its Cl to the face's W": 2.41, "its Mo to the face's W": 2.65}, "bader_charge_of_the_bound_molecule_e": -1.82, "binding_energy_eV": {"r²SCAN+rVV10": -6.85, "rev-vdW-DF2": -6.33, "optB88-vdW": -6.39, "spread": "0.52 eV (8%)"}, "vibrations": "estimated", "desorption": {"log10_prefactor_per_second_at_400_C": 18.7, "log10_rate_constant_per_second": {"r²SCAN+rVV10": [-46.5, -32.0, -22.8], "rev-vdW-DF2": [-41.6, -28.1, -19.6], "optB88-vdW": [-42.2, -28.6, -20.0], "spread": [4.9, 3.9]}}}, "fastest_reaction_by_r²SCAN+rVV10_at_400_C": {"doubts": ["Its top is a structure with a sum of its reacting bonds' lengths held where, in DFT's own scan along that, the force on its spring changed sign.", "Some of these results are doubtful; see the notes after them."], "sort": "scission of its Mo–Cl bond", "lengths_at_its_top_Å": {"Mo–Cl, parting": 3.12}, "barrier_eV": {"r²SCAN+rVV10": 0.46, "rev-vdW-DF2": 0.49, "optB88-vdW": 0.58, "spread": "0.12 eV (26%)"}, "top_eV": {"r²SCAN+rVV10": -6.39, "rev-vdW-DF2": -5.85, "optB88-vdW": -5.81, "spread": "0.58 eV (9%)"}, "reaction_energy_eV": {"r²SCAN+rVV10": -7.02, "rev-vdW-DF2": -6.53, "optB88-vdW": -6.47, "spread": "0.55 eV (8%)"}, "vibrations": "from the clean face and estimated", "log10_prefactor_per_second_at_400_C": 13.2, "notes_on_the_results": {"doubts": ["A constrained structure stands in for its transition state, so its rate is rough. By r²SCAN+rVV10 at 400 °C its product mostly falls back, so its rate rests on the assumed further step, and would be higher if that is quicker, as when its parts move apart on the metal or one of them desorbs.", "The search moved inhibitors by up to 1.8 Å across the face, and the energies include that. No barrier to those moves was calculated, so the layer may block more than this shows.", "Other bonds changed too, or an inhibitor was pushed up, and the energies include that."]}}, "log10_rate_of_the_fastest_reaction_per_site_per_second": {"r²SCAN+rVV10": [2.1, 1.7], "rev-vdW-DF2": [2.3, 2.0, 1.8], "optB88-vdW": [1.1, 1.1, 1.1]}, "other_reactions": [{"equation": "MoCl₅ → its products* (Mo–Cl parted)", "doubts": ["Some of these results are doubtful; see the notes after them."], "r²SCAN+rVV10": {"reaction_energy_eV": -6.64}, "notes_on_the_results": {"doubts": ["No barrier was found.", "At 400 °C its product mostly falls back.", "That nothing hinders its way from the gas is the learned potential's finding alone.", "The search moved inhibitors by up to 1.7 Å across the face, and the energies include that. No barrier to those moves was calculated, so the layer may block more than this shows."]}}], "notes_on_the_results": {"doubts": ["The search moved inhibitors by up to 1.7 Å across the face, and the energies include that. No barrier to those moves was calculated, so the layer may block more than this shows."]}}}, "comparison": {"about": "These are calculated steps on ideal slabs, and no forecast of whether or where a film grows, even where the methods agree. A rule that we built on such steps called 22 of 50 published cases of selective deposition rightly (44%), where always saying “no selectivity” gets 25. What follows comes from the same states as the rates above. The precursor's uptake is how often an empty site gains it for at least a second. Where the bound molecule stays that long, every collision is assumed to count, less any that a calculated saddle before that state turns back. Otherwise it's the collisions times the chance of its likeliest reaction that leaves its central atom there. It has a range where a product can fall back or carry that atom off, or where the whole molecule, if it ignored its neighbours, would fill most sites but leaves within a second, as the further step that uses that state up takes a second or no time. Where r²SCAN+rVV10 has a by-product leave within that second, its calculated exit is the further step, and gives no range. By our own criterion the inhibitor stays where a lone molecule takes the layer's form within 100 s at 100 Pa, and then can't return to the gas within a second. A form that loses an H to a metal, or an acidic one to a bare metallic nitride's N or a metal's adsorbed O (whose hop to the metal is assumed), stays instead unless it's over 0.2 eV uphill in free energy, with that H adsorbed or gone as H₂ at 0.1 Pa, and always where we lack the H's energy. The layer is then taken to be complete, unless heat removes one of its molecules, or takes one over the top of a scission on a metal (other than a β hydrogen's), within a second, which may only thin it, and the precursor then has no rate. Nor has it where a form that wouldn't last crosses such a top, or loses one of two fragments other than H, sooner than it returns to the gas. Otherwise, where no form stays the surface is taken to be clean, though a few molecules may still break there, and where only another form does, whose layer wasn't calculated, the precursor has no rate. A layer is full by our own cut-off on what a further molecule gains, and a missing molecule's site is as it was before the inhibitor came. Further bonds, cross-links and reactions of a molecule's leftover ligands are left out, and only a few sorts of loss were searched. A form that has given off a by-product is assumed not to return, though on a hydroxylated oxide it might, by taking a neighbouring OH's proton.", "the_inhibitor's_fate": {"W(110)": {"note": "These leave out a possible way of decomposing, which wasn't searched.", "r²SCAN+rVV10": ["thins or decomposes", "thins or decomposes", "thins or decomposes"], "rev-vdW-DF2": ["thins or decomposes", "thins or decomposes", "stays in another form"], "optB88-vdW": ["thins or decomposes", "thins or decomposes", "stays in another form"]}, "Si₃N₄": {"r²SCAN+rVV10": ["reacts too slowly to stay", "reacts too slowly to stay", "reacts too slowly to stay"], "rev-vdW-DF2": ["reacts too slowly to stay", "reacts too slowly to stay", "reacts too slowly to stay"], "optB88-vdW": ["reacts too slowly to stay", "reacts too slowly to stay", "reacts too slowly to stay"], "HSE06-D3(BJ)": ["reacts too slowly to stay", "reacts too slowly to stay", "reacts too slowly to stay"], "ωB97M-V": ["reacts too slowly to stay", "reacts too slowly to stay", "reacts too slowly to stay"]}}, "log10_of_the_precursor's_uptake_on_W(110)_over_that_on_Si₃N₄": {"without the inhibitor": {"r²SCAN+rVV10": [0.0, 0.1, 0.5], "rev-vdW-DF2": [0.0, 0.5, "0.4 to 1.4"], "optB88-vdW": [0.0, 0.0]}}, "at_400_C": {"the inhibitor": "By r²SCAN+rVV10, on W(110) the inhibitor thins or decomposes, and on Si₃N₄ it reacts too slowly to stay. On W(110) heat breaks up a better-held molecule of the layer in very roughly 10^-9 s (C₁₁H₂₆NSi* → C₈H₁₇* + C₃H₉NSi*, -0.1 eV), though its fragments may rejoin. What that leaves can differ from the calculated gap. On W(110) the layer's form comes from a reaction in which its Si–C bond parts, but a lone molecule mostly reacts by scission of one of its C–H bonds, from which no way to that form was calculated.", "without the inhibitor": "By r²SCAN+rVV10, on W(110) the precursor binds by 6.8 eV and stays, and is assumed to be taken up at every collision, which is an upper limit, as any barrier on its way in is left out. On Si₃N₄ the precursor is taken up by reacting (N–H* + MoCl₅ → N–MoCl₄* + HCl), at about 10^4 s⁻¹. On Si₃N₄ that uptake is an empty site's, but most sites hold the whole molecule, and so react at about 10^2 s⁻¹. Its calculated uptake is within tenfold on the two by all 3 methods. It's over 1 s⁻¹ on both by all 3 methods."}}, "run_times": {"about": "Measured hours of all the calculations that this pair draws on, most of which other records share. A card is a GPU.", "programs": ["dft", "dft", "PET-MAD-S 1.6.0", "dft-python", "simple-dftd3 1.7"], "r²SCAN+rVV10": {"core_hours": 2284.47}, "rev-vdW-DF2": {"core_hours": 169.25}, "optB88-vdW": {"core_hours": 167.85}, "HSE06-D3(BJ)": {"core_hours": 31.24, "card_hours": 0.06}, "ωB97M-V": {"core_hours": 118.6, "card_hours": 0.01}, "searches, and other runs": {"core_hours": 556.77, "card_hours": 0.15}}}